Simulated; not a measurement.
{"formula": "C12H20N2O2S", "space_group": "P2_1", "property": "relaxed structure and formation energy", "method": {"name": "r²SCAN+rVV10", "program": "dft", "known_error": "On molecular and organic crystals with hydrogen in our tests, none with a Hubbard U, it put 14 formation energies 0.1 eV per atom below their measured enthalpies, and made volumes 5% too small, on average. Its competing phases and elements may have used any of our builds. Put on one zero, their energies agreed within 0.13 meV per atom in nine of ten, but about one magnetic run in fifty ended in another state."}, "notes": ["The hull is built from a list of measured and predicted phases of these elements, in the same method. Most of those were relaxed by a learned potential and then loosely by DFT, which in a few left the potential's cell as it was.", "The formation energy leaves out zero-point energy, which matters with so much hydrogen, and in our tests those of compounds rich in N–H bonds lay 0.06 to 0.19 eV per atom below their measured enthalpies.", "The cohesive energy is relative to free atoms, and not to free molecules.", "An organic compound can lie far above the hull and still keep, since its bonds change only over high barriers.", "The groups are judged by their atoms' distances, and leave out bonds to metals.", "A label such as C1 counts that element's sites, in the structure's order.", "The formation energy is relative to graphite, H₂ molecules, O₂ molecules, N₂ molecules and orthorhombic S₈.", "Our list of phases has no other structure of this formula, so none was compared.", "In a crystal of molecules, the gap in r²SCAN+rVV10 was typically 35 to 45% narrower than by G₀W₀ in our tests."], "structure": {"cell": {"a": 5.117, "b": 8.435, "c": 15.588, "beta": 95.67}, "sites": [["C", "2a", 0.0339, 0, 0.0812], ["C", "2a", 0.0284, 0.5604, 0.7625], ["C", "2a", 0.0678, 0.1234, 0.1533], ["C", "2a", 0.0583, 0.1178, 0.5396], ["C", "2a", 0.0758, 0.7825, 0.1915], ["C", "2a", 0.1114, 0.9052, 0.2635], ["C", "2a", 0.1744, 0.8464, 0.109], ["C", "2a", 0.1861, 0.7628, 0.6671], ["C", "2a", 0.2573, 1.0042, 0.5842], ["C", "2a", 0.2546, 0.8496, 0.882], ["C", "2a", 0.4188, 0.0857, 0.6585], ["C", "2a", 0.4257, 0.932, 0.5194], ["H", "2a", 0.0482, 0.5621, 0.5166], ["H", "2a", 0.0824, 0.653, 0.4159], ["H", "2a", 0.0346, 0.8622, 0.3222], ["H", "2a", 0.1087, 0.0484, 0.0234], ["H", "2a", 0.133, 0.2526, 0.8216], ["H", "2a", 0.1437, 0.7595, 0.057], ["H", "2a", 0.1564, 0.223, 0.5181], ["H", "2a", 0.1763, 0.4773, 0.9344], ["H", "2a", 0.1989, 0.2192, 0.3186], ["H", "2a", 0.1774, 0.6726, 0.2114], ["H", "2a", 0.2404, 0.5401, 0.7736], ["H", "2a", 0.2763, 0.1543, 0.1664], ["H", "2a", 0.2925, 0.1236, 0.7072], ["H", "2a", 0.3208, 0.9305, 0.28], ["H", "2a", 0.3046, 0.8584, 0.4737], ["H", "2a", 0.3869, 0.8672, 0.1193], ["H", "2a", 0.415, 0.3616, 0.4488], ["H", "2a", 0.4297, 0.5079, 0.3111], ["H", "2a", 0.4884, 0.6909, 0.3659], ["H", "2a", 0.4909, 0.527, 0.5169], ["O", "2a", 0.0868, 0.8833, 0.6177], ["O", "2a", 0.42, 0.7319, 0.6831], ["N", "2a", 0.0128, 0.178, 0.3048], ["N", "2a", 0.0685, 0.7659, 0.8725], ["S", "2a", 0.4906, 0.9711, 0.8987]], "relaxed_in": "r²SCAN+rVV10", "before_relaxation": {"source": "a measured one from the Crystallography Open Database", "space_group": "P2_1", "cell": {"a": 5.168, "b": 8.549, "c": 15.923, "beta": 95.52}, "sites": [["C", "2a", 0.0219, 0, 0.0827], ["C", "2a", 0.0257, 0.5662, 0.7642], ["C", "2a", 0.0559, 0.1256, 0.1511], ["C", "2a", 0.0682, 0.1104, 0.5408], ["C", "2a", 0.0879, 0.7927, 0.1933], ["C", "2a", 0.1232, 0.9175, 0.2619], ["C", "2a", 0.1719, 0.8533, 0.1101], ["C", "2a", 0.1834, 0.7656, 0.6704], ["C", "2a", 0.2601, 0.9984, 0.5858], ["C", "2a", 0.2622, 0.8531, 0.8841], ["C", "2a", 0.4231, 0.0815, 0.6573], ["C", "2a", 0.4247, 0.9208, 0.5237], ["H", "2a", 0.0327, 0.5559, 0.5055], ["H", "2a", 0.0494, 0.6502, 0.4194], ["H", "2a", 0.061, 0.8763, 0.3145], ["H", "2a", 0.0845, 0.0406, 0.03], ["H", "2a", 0.097, 0.261, 0.8148], ["H", "2a", 0.1405, 0.7718, 0.0661], ["H", "2a", 0.1622, 0.198, 0.5182], ["H", "2a", 0.1649, 0.4744, 0.9291], ["H", "2a", 0.1735, 0.2091, 0.3202], ["H", "2a", 0.1924, 0.6994, 0.2112], ["H", "2a", 0.2153, 0.5404, 0.7719], ["H", "2a", 0.2436, 0.1558, 0.1591], ["H", "2a", 0.31, 0.1173, 0.6994], ["H", "2a", 0.3103, 0.9423, 0.2736], ["H", "2a", 0.3142, 0.8545, 0.4849], ["H", "2a", 0.3604, 0.8766, 0.1168], ["H", "2a", 0.4409, 0.3564, 0.4455], ["H", "2a", 0.4468, 0.5089, 0.3162], ["H", "2a", 0.4892, 0.6716, 0.3653], ["H", "2a", 0.4927, 0.5013, 0.5085], ["O", "2a", 0.0876, 0.8834, 0.6209], ["O", "2a", 0.4141, 0.7336, 0.6858], ["N", "2a", 0.0134, 0.1866, 0.2998], ["N", "2a", 0.0948, 0.7627, 0.8745], ["S", "2a", 0.4828, 0.9827, 0.9002]]}}, "values": {"formation_energy_eV_per_atom": -0.228, "energy_above_hull_meV_per_atom": 127, "cohesive_energy_eV_per_atom": 4.49, "band_gap_eV": 4.57, "gap_is_direct": false, "least_direct_gap_eV": 4.58, "density_g_per_cm3": 1.27, "volume_Å3_per_atom": 9.05, "magnetic_order": "none", "covalent_groups_of_non_metals_per_formula_unit": {"C12H20N2O2S": 1}, "dimensions_of_bonding": 0, "is_polar": true, "nearest_neighbours_Å": {"H–N": 1.02, "C–H": 1.09, "C–N": 1.18, "C–O": 1.23, "C–S": 1.59}, "neighbours": {"C1, C5, C6 and C7": "2 H at 1.09 to 1.10 Å (106 to 107° apart) and 2 C at 1.52 to 1.53 Å (C–C–C 111 to 112°)", "C2 and C3": "1 H at 1.09 to 1.10 Å, 1 N at 1.43 to 1.44 Å and 2 C at 1.53 to 1.54 Å", "C4, C11 and C12": "3 H at 1.09 Å and 1 C at 1.52 Å", "C8": "2 O at 1.23 and 1.34 Å and 1 N at 1.35 Å", "C9": "1 O at 1.47 Å and 3 C at 1.52 Å", "C10": "1 N at 1.18 Å and 1 S at 1.59 Å (N–C–S 175°)", "H1, H2, H3, H4, H5, H6, H7, H8, H10, H11, H12, H13, H14, H15, H16, H17, H18, H19 and H20": "1 C at 1.09 to 1.10 Å", "H9": "1 N at 1.02 Å, facing 1 O at 1.96 Å (N–H···O 159°)", "O1": "2 C at 1.34 and 1.47 Å (122° apart)", "O2": "1 C at 1.23 Å", "N1": "1 H at 1.02 Å and 2 C at 1.35 and 1.44 Å (C–N–C 123°)", "N2": "2 C at 1.18 and 1.43 Å (155° apart)", "S": "1 C at 1.59 Å"}, "lowest_mixture_of_other_formulas": [{"formula": "(NH4)2S", "space_group": "Fm-3m", "share_of_atoms": 0.297, "formation_energy_eV_per_atom": -0.377, "structure_is_from": "OQMD"}, {"formula": "CH4", "space_group": "I-43m", "share_of_atoms": 0.27, "formation_energy_eV_per_atom": -0.258, "structure_is_from": "the Materials Project"}, {"formula": "C", "share_of_atoms": 0.27}, {"formula": "H2O", "space_group": "R-3", "share_of_atoms": 0.162, "formation_energy_eV_per_atom": -1.067, "structure_is_from": "the Materials Project"}], "energy_above_that_mixture_meV_per_atom": 127}, "measured": ["Measured at 90 K: a = 5.168 Å, b = 8.549 Å, c = 15.923 Å and β = 95.52° (Zhong et al., Acta Crystallographica E, 2007; COD 2214501). The relaxed volume is 4.4% smaller. In the measured cell, the relaxed fractional coordinates put every atom but H within 0.15 Å of its measured place, and every H within 0.28 Å. A measured place of H is often rough, above all where it was found with X-rays, which hardly see H and put it too near the atom that it is bonded to. One C atom's nearest N in the measured crystal lies at 1.16 Å, and in the relaxed one those two lie 1.18 Å apart. Either the calculation or the measurement may be at fault, since published coordinates are often much less sure than the cell."], "notes_on_the_results": {"notes": ["DFT reaches this structure both by itself and after a learned potential has taken the relaxation's first steps. No distortion of lower symmetry was looked for, except any that an order of spins or orbitals brings, so the crystal may be unstable against one.", "The strongest bonds, judged by their lengths, form separate C₁₂H₂₀O₂N₂S groups, and the shortest contact between those is H–O at 1.96 Å. Between atoms other than H it is O–N at 2.93 Å.", "No moments survive from a start with parallel spins.", "The band gap is indirect, from a point near k = (0.5, 0.39, 0) to the zone-boundary point k = (0.5, 0, −0.5). The least direct gap lies at a point near k = (0.5, 0.28, 0). Here k is in the reciprocal axes of the conventional cell."]}, "run_times": {"relaxation_and_ground_state": ["The learned potential PET-MAD, first guess at the structure, which DFT may not use (74 atoms): 30 s on 4 vCPUs (Intel Xeon).", "r²SCAN+rVV10 single point, 2 runs (74 atoms, 16 k-points, spin-polarised): 35 to 40 s each on 16 vCPUs (Intel Xeon).", "r²SCAN+rVV10 relaxation, 4 runs (74 atoms): from 43 s (16 k-points, 13 steps) to 70 s (72 k-points, 2 steps) on 16 vCPUs, summing to 3.4 min.", "r²SCAN+rVV10 single point with band energies, 3 runs (74 atoms, 16 k-points): from 30 s (bands at 24 k-points) to 67 s (bands at 37 k-points) on 16 vCPUs (Intel Xeon), summing to 2.7 min.", "Together these used 2.0 vCPU-hours."]}}